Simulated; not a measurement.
{"formula": "Y2O2Se", "space_group": "P-3m1", "property": "electronic permittivity and Born charges", "method": {"name": "HSE06 perturbation theory, with the ions held, on the structure from r²SCAN", "program": "dft", "known_error": "In our tests of HSE06 on 19 crystals without moments, the electronic permittivity was typically 2% from the measured one, and at worst 35% too low."}, "notes": ["The indices and the reflectance, at normal incidence, hold well below the gap and above the vibrations, and the polarisability is by Clausius and Mossotti's relation. A single permittivity is a mean over directions, and the single index and the reflectance follow from the mean electronic permittivity. The principal indices are listed lowest first, and the birefringence is their spread.", "Tensors have x along a and y in the plane of a and b, and a Born tensor is that of the atom at its site's listed position, with a row for each direction of the field.", "The structure's stability wasn't tested in HSE06.", "The remaining notes are on the crystal's structure and ground state.", "The gap in r²SCAN is typically 20 to 30% too narrow, by our tests."], "caution": "The crystal's structure or ground state is in some doubt; see the notes after the results.", "structure": {"cell": {"a": 3.833, "c": 6.804}, "sites": [["Y", "2d", "1/3", "2/3", 0.2912], ["O", "2d", "1/3", "2/3", 0.6254], ["Se", "1a", 0, 0, 0]], "relaxed_in": "r²SCAN", "starting_structure": "a calculated one from the Materials Project"}, "values": {"electronic_permittivity": 4.88, "refractive_index": 2.21, "principal_refractive_indices": [2.204, 2.211, 2.211], "birefringence": 0.007, "reflectance_below_the_gap": 0.142, "electronic_polarisability_Å3_per_formula_unit": 11.6, "electronic_permittivity_tensor": [[4.89, 0, 0], [0, 4.89, 0], [0, 0, 4.86]], "born_charges_e": [{"site": "Y", "mean": 3.76, "tensor": [[3.63, 0, 0], [0, 3.63, 0], [0, 0, 4.03]]}, {"site": "O", "mean": -2.7, "tensor": [[-2.6, 0, 0], [0, -2.6, 0], [0, 0, -2.91]]}, {"site": "Se", "mean": -2.13, "tensor": [[-2.06, 0, 0], [0, -2.06, 0], [0, 0, -2.25]]}]}, "ground_state": {"method": "r²SCAN", "program": "dft", "energy_above_hull_meV_per_atom": 0, "magnetic_order": "none"}, "notes_on_the_results": {"notes": ["The remaining notes are on the crystal's structure and ground state.", "Learned potentials relaxed some other structures of this formula and put them higher, and DFT didn't calculate them, so one may still be lower."]}, "run_times": {"this_property": ["HSE06 single point (5 atoms, 75 k-points): 5 s on 16 vCPUs (AMD EPYC).", "HSE06 DFPT permittivity and Born charges with their ground state (5 atoms, 75 k-points, further k-points of its own for the field's response): 29 s on 16 vCPUs (AMD EPYC).", "Together these used 9.1 vCPU-minutes."]}}